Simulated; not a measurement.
{"formula": "RbEuBr3", "space_group": "I4/mcm", "property": "Bader charges", "method": {"name": "r²SCAN+rVV10, with Bader's analysis of the density", "program": "our DFT code", "known_error": "In our tests on over 100 crystals, our DFT code's and VASP's mean charges of an element differed by 0.01 e in the median, and by about 0.3 e at most, in perchlorates, where our DFT code's match a calculation with all the electrons."}, "notes": ["A Bader charge is not an oxidation state: in a salt it's usually smaller, and in an alloy it also counts how the atoms share the space.", "Our own script averages the atoms' charges, and gives any maximum of the density on a bond between two like atoms of a non-metal or metalloid to those atoms.", "The remaining notes are on the crystal's structure and ground state.", "r²SCAN can make the volume of a compound of divalent Eu 5% too small.", "r²SCAN puts europium's filled 4f states too high, so the real gap may be much wider than r²SCAN's.", "r²SCAN+rVV10 can choose the wrong magnetic order, or give one to a crystal that really has none."], "caution": "The crystal's structure or ground state is in some doubt; see the notes after the results.", "structure": {"cell": {"a": 7.978, "c": 11.872}, "sites": [["Rb", "4b", 0, 0.5, 0.25], ["Eu", "4c", 0, 0, 0], ["Br", "4a", 0, 0, 0.25], ["Br", "8h", 0.1701, 0.6701, 0]], "relaxed_in": "r²SCAN+rVV10", "starting_structure": "a calculated one, made by putting other elements into a structure from the Materials Project or the Crystallography Open Database and relaxing it with the learned potential PET-OMat"}, "values": {"mean_charges_e": {"Rb": 0.88, "Eu": 1.52, "Br": -0.8}, "mean_basin_volumes_Å3": {"Rb": 32.3, "Eu": 20.6, "Br": 44.3}}, "ground_state": {"method": "r²SCAN+rVV10", "program": "our DFT code", "energy_above_hull_meV_per_atom": 51, "magnetic_order": "ferromagnetic", "kind_of_order_is_decided_in_this_method": false}, "notes_on_the_results": {"notes": ["The remaining notes are on the crystal's structure and ground state.", "Another structure of this formula, one built by analogy with a form of RbCaBr₃, in space group Pnma, lies 20 meV per atom below the crystal.", "The magnetic order is undecided, since the lowest states are too close to rank with confidence.", "The gap depends on the order: in r²SCAN+rVV10 and on the same k-points, another state, with opposed spins and no net moment, has a gap that is 0.06 eV wider."]}, "run_times": {"this_property": ["Our DFT code, r²SCAN+rVV10 single point with Bader charges (10 atoms, 128 k-points, spin-polarised): 34 s on 16 vCPUs (Intel Xeon)."]}}